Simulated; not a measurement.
{"formula": "SrMnAuP", "space_group": "P4/nmm", "property": "relaxed structure and formation energy", "method": {"name": "r²SCAN", "program": "dft", "known_error": "On magnetic metals in our tests, it missed measured formation enthalpies by 0.08 eV per atom and volumes by 2% on average. Its competing phases and elements may have used any of our builds. Put on one zero, their energies agreed within 0.13 meV per atom in nine of ten, but about one magnetic run in fifty ended in another state."}, "notes": ["A learned potential took the relaxation's first steps, and DFT finished it. No distortion of lower symmetry was looked for, except any that an order of spins or orbitals brings, so the crystal may be unstable against one.", "The values with spin–orbit coupling rest on a further run, with no atom moved and the spins started along c. All the others leave it out.", "The hull is built from a list of measured and predicted phases of these elements, in the same method. Most of those were relaxed by a learned potential and then loosely by DFT, which in a few left the potential's cell as it was.", "In our tests the cohesive energies of 22 transition metals missed by 0.4 eV per atom on average, and a compound carries its elements' errors in proportion.", "The states at the Fermi level are averaged over about 0.1 eV.", "Our list of phases has no other structure of this formula, so none was compared.", "r²SCAN can give a metal moments that are too large, or that the real one lacks, and can choose the wrong order."], "structure": {"origin_choice": 2, "cell": {"a": 3.957, "c": 11.072}, "sites": [["Sr", "2c", 0.25, 0.25, 0.2699], ["Mn", "2a", 0.75, 0.25, 0], ["Au", "2b", 0.75, 0.25, 0.5], ["P", "2c", 0.25, 0.25, 0.8721]], "relaxed_in": "r²SCAN", "before_relaxation": {"source": "a calculated one from the Alexandria database", "space_group": "P4/nmm", "origin_choice": 2, "cell": {"a": 3.842, "c": 11.111}, "sites": [["Sr", "2c", 0.25, 0.25, 0.2576], ["Mn", "2a", 0.75, 0.25, 0], ["Au", "2b", 0.75, 0.25, 0.5], ["P", "2c", 0.25, 0.25, 0.8843]]}}, "values": {"formation_energy_eV_per_atom": -0.86, "energy_above_hull_meV_per_atom": 61, "cohesive_energy_eV_per_atom": 3.82, "band_gap_eV": 0.0, "states_at_fermi_level_per_eV_per_atom": 0.39, "unenhanced_sommerfeld_coefficient_mJ_per_K2_per_mol_of_atoms": 0.93, "density_g_per_cm3": 7.1, "volume_Å3_per_atom": 21.68, "magnetic_order": "antiferromagnetic", "kind_of_order_is_decided_in_this_method": true, "net_moment_μB_per_formula_unit": 0.0, "formation_energy_with_spin_orbit_eV_per_atom": -0.86, "band_gap_with_spin_orbit_eV": 0.0, "states_at_fermi_level_with_spin_orbit_per_eV_per_atom": 0.38, "dimensions_of_bonding": 3, "is_polar": false, "nearest_neighbours_Å": {"Mn–P": 2.43, "Au–Au": 2.8, "Sr–P": 3.21}, "neighbours": {"Sr": "4 P at 3.21 Å and 4 Au at 3.23 Å", "Mn": "4 P at 2.43 Å and 4 Mn at 2.80 Å [MnP₄ tetrahedron]", "Au": "4 Au at 2.80 Å and 4 Sr at 3.23 Å", "P": "4 Mn at 2.43 Å and 4 Sr at 3.21 Å [PMn₄Sr₄ square antiprism]"}, "shortest_distances_of_other_pairs_Å": {"Sr–Mn": 3.58, "Sr–Sr": 3.96}, "lowest_mixture_of_other_formulas": [{"formula": "SrMn2P2", "space_group": "I4/mmm", "share_of_atoms": 0.625, "formation_energy_eV_per_atom": -0.997, "structure_is_by_analogy": true}, {"formula": "SrAu2", "space_group": "Imma", "share_of_atoms": 0.375, "formation_energy_eV_per_atom": -0.793, "structure_is_from": "the Materials Project"}], "energy_above_that_mixture_meV_per_atom": 61}, "notes_on_the_results": {"notes": ["Through its 4 P, Sr shares edges with 4 Sr and 4 Mn, and corners with 4 Sr (Sr–P–Sr 121°) and 8 Mn. Through its 4 P, Mn shares edges with 4 Sr and 4 Mn, and corners with 8 Sr and 4 Mn (Mn–P–Mn 109°). That count leaves out Au.", "The formation energy is relative to fcc Sr (ferromagnetic in r²SCAN, unlike the real metal; the moments lower that metal by about 8 meV per Sr atom), antiferromagnetic δ-Mn (lower in r²SCAN than its usual form), fcc Au and black P (measured enthalpies usually start from red P or else from white P, which lies higher)."]}, "run_times": {"relaxation_and_ground_state": ["The learned potential PET-OMat, first guess at the structure, which DFT may not use (8 atoms): 10 s on 4 vCPUs (AMD EPYC).", "r²SCAN single point, 24 runs: from 7 s (8 atoms, 196 k-points, light settings) to 35 s (8 atoms, 648 k-points, spin-polarised) on 4 vCPUs (AMD EPYC), summing to 7.0 min.", "r²SCAN single point, 13 runs (spin-polarised): from 9 s (16 atoms, 100 k-points, light settings) to 39 s (32 atoms, 100 k-points, light settings) on 16 vCPUs (AMD EPYC), summing to 3.7 min.", "r²SCAN relaxation, 6 runs (spin-polarised): from 12 s (8 atoms, 256 k-points, 6 steps) to 1.7 min (32 atoms, 64 k-points, 6 steps) on 16 vCPUs, summing to 4.5 min.", "r²SCAN single point with band energies (16 atoms, 324 k-points, bands at 77 k-points, spin-polarised): 45 s on 16 vCPUs (AMD EPYC).", "r²SCAN single point with density of states (16 atoms, 98 k-points, 784-point k-mesh for the density of states, spin-polarised): 28 s on 16 vCPUs (AMD EPYC).", "r²SCAN+SOC single point with density of states (16 atoms, 98 k-points, 784-point k-mesh for the density of states): 87 s on 16 vCPUs (AMD EPYC).", "Together these used 3.4 vCPU-hours."]}}